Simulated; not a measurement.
{"material": "amorphous Al₀.₅Ca₀.₅O₀.₉₁N₀.₂₃ on Si₃Ge", "family": "amorphous insulators on silicon, germanium and other cubic channels", "design": {"channel": "Si3Ge", "host": "Ca", "guest": "Al", "share": 0.5, "nitrogen": 0.2}, "what": "one periodic stack of amorphous Al₀.₅Ca₀.₅O₀.₉₁N₀.₂₃ and Si₃Ge(001), with two interfaces", "formula": "Al32Ca32Ge24N18O69Si64", "method": "A stack is periodic, with two abrupt interfaces on Si₃Ge(001), and has no native oxide, interlayer, hydrogen or fixed charge. The insulator has just enough extra anions to take the electrons of the faces' cut bonds. The channel is an unstrained, ordered cell of eight atoms, and not a random alloy. The insulator was melted and quenched between the faces by the learned potential PET-MAD, with every mass set to 25 u, under restraints that keep the channel whole, its back bonds free of anions, the anions apart and the film unpolarised. Then r²SCAN relaxed it for up to about eight steps at one k-point, with the channel's inner planes held, and lined up the two sides by the potentials at their atoms. The insulator's edges are medians over 6 cells of the glass alone, which PET-MAD quenched and r²SCAN relaxed. They are from PBE0 with 1/ε∞ of exact exchange, in one snapshot of PET-MAD's zero-point and 300 K vibrations. The channel's edges are HSE06's at r²SCAN's lattice, with the valence edge raised as spin–orbit coupling raises r²SCAN's. The code is our DFT code, but for the channel's lattice and spin–orbit shift and the glass's ε∞, which are VASP's.", "check_against_measurements": {"summary": "This method failed its check, against internal photoemission from one group on 12 channels and photoemission from seven groups on silicon. Between channels, a change in the insulator's conduction edge over the channel's valence edge was 0.68 eV off (root mean square), where 0.5 was allowed and predicting no change gives 0.70. A change of insulator was 0.69 eV off for electrons, against 0.64, and 0.87 for holes, against 0.92. Without silica, both were about twice as far off as predicting no change. Against internal photoemission, the conduction edges of insulators other than silica lay 0.5 eV too low on silicon, on average, and 0.5 eV too high on germanium. Barriers for holes were 0.7 eV too high on average, and Al₂O₃'s and HfO₂'s on silicon 0.9 to 2.3 eV too high. Nine of the alloy channels weren't compared, SiGe among them. The channel's gap, which the barrier for electrons subtracts, is unchecked, as are the density, the permittivity and the bonds.", "properties": {}}, "caveats": ["The potential feels no long-range field, and it sets where the ions near the interface end up, and so the interface's dipole. Melting eight pairs again in r²SCAN moved their mean barriers by up to 0.7 eV, and the standard errors leave that out.", "A stack has a gap if r²SCAN gives it over 0.3 eV at its one k-point. The others are averaged in, and the mean is unsound if they are the majority.", "By our own rule, a cell is partly crystallised if its cations' strongest Bragg peak is over half a perfect crystal's. Glassy ones have 0.15 to 0.4 of it, and some lie between.", "The hybrid's gaps of these glasses can miss those of real films by about 2 eV either way. Silica's is 9.9 eV against a measured 8.9 (Afanas'ev and Stesmans, 2000)."], "against_photoemission": "This very pair wasn't compared. In the check's Al₂O₃ on Si, the insulator's conduction edge over the channel's valence edge is 1.37 eV below the median of 4 series of measurements (whose values span 0.6 eV), and the barrier for holes is 1.87 eV above the median of 6 series of measurements (whose values span 1.0 eV). In the check's Al₂Hf₂O₇ on Si, the insulator's conduction edge over the channel's valence edge is 0.76 eV below one group's measured value, and the barrier for holes is 1.77 eV above one group's measured value. In the check's AlLaO₃ on Si, the insulator's conduction edge over the channel's valence edge is within 0.1 eV of one group's measured value, and the barrier for holes is 0.36 eV above what follows from that group's gap of the insulator. Nitrogen moves the valence edge, and this design may miss by another amount.", "this_stack": {"electron_barrier_ev": 1.27, "hole_barrier_ev": 2.132, "r2scan_gap_at_one_k_point_ev": 0.952}, "mean_of_all_stacks": {"electron_barrier_ev": 1.455, "hole_barrier_ev": 1.947, "percent_with_a_gap": 70.0}, "partly_crystallised": false, "strongest_bragg_peak_of_the_cations": 0.143, "mean_atom_of_the_channel_faces": {"bonds_to_insulator_anions": 2.0, "bonds_to_insulator_cations": 0.125, "bonds_along_the_face": 0.0, "share_with_under_four_bonds": 0.0}, "largest_force_left_ev_angstrom": 0.03, "quench_ps": 13.8, "structure_from_learned_potential": {"lattice_angstrom": [[10.99, 0.0, 0.0], [0.0, 10.99, 0.0], [0.0, 0.0, 33.47]], "sites_fractional": [["Si", 0.9812, 0.9833, 0.4174], ["Si", 0.2848, 0.2629, 0.4099], ["Si", 0.0188, 0.5324, 0.4104], ["Si", 0.2398, 0.721, 0.3994], ["Si", 0.5176, 0.036, 0.4186], ["Si", 0.7206, 0.2531, 0.4248], ["Si", 0.4824, 0.4788, 0.4096], ["Si", 0.7776, 0.7741, 0.4107], ["Ge", 0.12, 0.3677, 0.3753], ["Si", 0.3896, 0.1275, 0.3688], ["Ge", 0.1239, 0.8841, 0.3707], ["Si", 0.3839, 0.6155, 0.364], ["Ge", 0.6304, 0.3731, 0.3719], ["Si", 0.8712, 0.1366, 0.38], ["Ge", 0.6209, 0.882, 0.3751], ["Si", 0.8811, 0.6345, 0.3682], ["Si", 0.9953, 0.2463, 0.3322], ["Ge", 0.2555, 0.0049, 0.3288], ["Si", 0.0042, 0.7555, 0.3274], ["Ge", 0.2451, 0.4911, 0.3279], ["Si", 0.5059, 0.2537, 0.3277], ["Ge", 0.7527, 0.0086, 0.3322], ["Si", 0.5047, 0.7542, 0.3288], ["Ge", 0.7531, 0.5031, 0.3294], ["Si", 0.1236, 0.1264, 0.2873], ["Si", 0.3764, 0.3736, 0.2873], ["Si", 0.1236, 0.6264, 0.2873], ["Si", 0.3764, 0.8736, 0.2873], ["Si", 0.6236, 0.1264, 0.2873], ["Si", 0.8764, 0.3736, 0.2873], ["Si", 0.6236, 0.6264, 0.2873], ["Si", 0.8764, 0.8736, 0.2873], ["Si", 0.9986, 0.0014, 0.2472], ["Si", 0.2514, 0.2486, 0.2472], ["Si", 0.9986, 0.5014, 0.2472], ["Si", 0.2514, 0.7486, 0.2472], ["Si", 0.4986, 0.0014, 0.2472], ["Si", 0.7514, 0.2486, 0.2472], ["Si", 0.4986, 0.5014, 0.2472], ["Si", 0.7514, 0.7486, 0.2472], ["Ge", 0.1236, 0.3736, 0.2061], ["Si", 0.3764, 0.1264, 0.2061], ["Ge", 0.1236, 0.8736, 0.2061], ["Si", 0.3764, 0.6264, 0.2061], ["Ge", 0.6236, 0.3736, 0.2061], ["Si", 0.8764, 0.1264, 0.2061], ["Ge", 0.6236, 0.8736, 0.2061], ["Si", 0.8764, 0.6264, 0.2061], ["Si", 0.9986, 0.2486, 0.1642], ["Ge", 0.2514, 0.0014, 0.1642], ["Si", 0.9986, 0.7486, 0.1642], ["Ge", 0.2514, 0.5014, 0.1642], ["Si", 0.4986, 0.2486, 0.1642], ["Ge", 0.7514, 0.0014, 0.1642], ["Si", 0.4986, 0.7486, 0.1642], ["Ge", 0.7514, 0.5014, 0.1642], ["Si", 0.1236, 0.1264, 0.1231], ["Si", 0.3764, 0.3736, 0.1231], ["Si", 0.1236, 0.6264, 0.1231], ["Si", 0.3764, 0.8736, 0.1231], ["Si", 0.6236, 0.1264, 0.1231], ["Si", 0.8764, 0.3736, 0.1231], ["Si", 0.6236, 0.6264, 0.1231], ["Si", 0.8764, 0.8736, 0.1231], ["Si", 0.9936, 0.0049, 0.0801], ["Si", 0.2541, 0.2493, 0.0839], ["Si", 0.9962, 0.5052, 0.0821], ["Si", 0.2472, 0.7494, 0.0818], ["Si", 0.4996, 0.0029, 0.0839], ["Si", 0.7496, 0.2518, 0.0792], ["Si", 0.5031, 0.4969, 0.0837], ["Si", 0.7547, 0.747, 0.0862], ["Ge", 0.1206, 0.3701, 0.0443], ["Si", 0.3894, 0.137, 0.0428], ["Ge", 0.1289, 0.8817, 0.0388], ["Si", 0.3724, 0.6142, 0.0452], ["Ge", 0.6307, 0.3913, 0.0366], ["Si", 0.8603, 0.1199, 0.0353], ["Ge", 0.626, 0.8679, 0.0485], ["Si", 0.8769, 0.6406, 0.0419], ["Si", 0.0121, 0.2348, 0.002], ["Ge", 0.253, 0.0281, 0.0001], ["Si", 0.9783, 0.7828, 0.9996], ["Ge", 0.2666, 0.4762, 0.9997], ["Si", 0.4915, 0.276, 0.9982], ["Ge", 0.7348, 0.9625, 0.9944], ["Si", 0.5037, 0.7371, 0.0114], ["Ge", 0.733, 0.5588, 0.9923], ["Ca", 0.3865, 0.8573, 0.8436], ["O", 0.1864, 0.8534, 0.8985], ["O", 0.272, 0.5059, 0.49], ["Al", 0.5956, 0.1596, 0.7247], ["Al", 0.1854, 0.921, 0.6336], ["O", 0.327, 0.7439, 0.4411], ["Al", 0.0603, 0.5183, 0.6879], ["Al", 0.8257, 0.3538, 0.7157], ["N", 0.826, 0.5436, 0.5274], ["Al", 0.3623, 0.4869, 0.5323], ["O", 0.2843, 0.092, 0.5239], ["Ca", 0.3675, 0.127, 0.6535], ["N", 0.5389, 0.5022, 0.793], ["O", 0.1857, 0.8504, 0.8117], ["Al", 0.6652, 0.3781, 0.7915], ["Ca", 0.6006, 0.9475, 0.6058], ["O", 0.0471, 0.0182, 0.4581], ["N", 0.8425, 0.8149, 0.699], ["Al", 0.5762, 0.3946, 0.4905], ["O", 0.5666, 0.2442, 0.9576], ["O", 0.3762, 0.3779, 0.4176], ["O", 0.595, 0.6585, 0.9818], ["O", 0.8256, 0.7962, 0.8913], ["Al", 0.4624, 0.925, 0.9483], ["N", 0.1711, 0.0868, 0.6175], ["Ca", 0.9322, 0.316, 0.8094], ["N", 0.628, 0.7473, 0.7504], ["N", 0.327, 0.0336, 0.9511], ["Al", 0.2003, 0.7304, 0.5496], ["Al", 0.6872, 0.857, 0.7125], ["Ca", 0.2063, 0.6588, 0.7803], ["O", 0.1169, 0.106, 0.9006], ["O", 0.7257, 0.503, 0.6106], ["N", 0.7955, 0.5787, 0.9421], ["Al", 0.6423, 0.1283, 0.9263], ["Al", 0.5016, 0.5834, 0.8388], ["O", 0.4835, 0.4927, 0.7169], ["Ca", 0.3786, 0.1347, 0.783], ["Ca", 0.2313, 0.942, 0.4693], ["N", 0.1311, 0.6324, 0.4242], ["Ca", 0.9166, 0.6982, 0.4855], ["Ca", 0.645, 0.1112, 0.8258], ["Ca", 0.2824, 0.6763, 0.9127], ["Ca", 0.178, 0.3012, 0.5074], ["Al", 0.6921, 0.5525, 0.5588], ["Al", 0.9752, 0.4996, 0.5508], ["Ca", 0.9274, 0.0227, 0.9114], ["O", 0.4397, 0.107, 0.7166], ["O", 0.3172, 0.3445, 0.7742], ["N", 0.5639, 0.2548, 0.7705], ["O", 0.9911, 0.3711, 0.5185], ["O", 0.8198, 0.8538, 0.6084], ["O", 0.8692, 0.0618, 0.6591], ["Ca", 0.4604, 0.3248, 0.9015], ["O", 0.6176, 0.6995, 0.5738], ["O", 0.2908, 0.3716, 0.5586], ["Ca", 0.6191, 0.7018, 0.906], ["O", 0.9869, 0.9161, 0.844], ["Al", 0.9878, 0.5665, 0.8378], ["Ca", 0.8698, 0.0572, 0.7306], ["O", 0.2154, 0.5079, 0.95], ["Al", 0.2258, 0.6407, 0.4689], ["Ca", 0.5277, 0.7572, 0.4588], ["Al", 0.6124, 0.835, 0.7974], ["O", 0.9331, 0.4513, 0.8693], ["O", 0.9435, 0.5086, 0.4523], ["O", 0.0754, 0.4779, 0.8029], ["Al", 0.8659, 0.7338, 0.9371], ["O", 0.1223, 0.1361, 0.9903], ["Al", 0.2738, 0.0268, 0.573], ["N", 0.1231, 0.1519, 0.8081], ["O", 0.551, 0.5075, 0.8831], ["O", 0.1799, 0.7629, 0.499], ["Ca", 0.2458, 0.4216, 0.6226], ["Ca", 0.0078, 0.505, 0.9325], ["Al", 0.8753, 0.9009, 0.6549], ["Ca", 0.4395, 0.899, 0.7228], ["O", 0.4139, 0.8267, 0.9874], ["O", 0.1524, 0.6046, 0.6531], ["N", 0.7294, 0.3356, 0.4688], ["O", 0.2653, 0.2955, 0.8773], ["O", 0.9993, 0.3173, 0.962], ["N", 0.8649, 0.8665, 0.9745], ["Ca", 0.7591, 0.3755, 0.8934], ["O", 0.8698, 0.2757, 0.6257], ["Al", 0.1964, 0.1615, 0.8562], ["Al", 0.8605, 0.4337, 0.631], ["O", 0.5278, 0.5152, 0.4551], ["Ca", 0.0116, 0.6876, 0.614], ["Ca", 0.4863, 0.2447, 0.5744], ["N", 0.8904, 0.4818, 0.6834], ["Al", 0.4819, 0.6182, 0.5805], ["O", 0.4957, 0.952, 0.7956], ["O", 0.567, 0.7328, 0.8371], ["O", 0.3419, 0.6171, 0.8444], ["Ca", 0.9898, 0.9997, 0.5855], ["Al", 0.3961, 0.138, 0.4862], ["Al", 0.7566, 0.1805, 0.6461], ["O", 0.6253, 0.137, 0.4287], ["O", 0.7414, 0.9118, 0.8176], ["O", 0.9843, 0.4808, 0.6021], ["O", 0.4834, 0.2637, 0.5015], ["N", 0.6228, 0.9837, 0.9538], ["O", 0.8971, 0.6825, 0.8153], ["O", 0.0299, 0.9591, 0.754], ["O", 0.741, 0.3028, 0.8308], ["O", 0.8879, 0.8664, 0.4278], ["O", 0.6482, 0.1386, 0.6114], ["Al", 0.1063, 0.8096, 0.8562], ["Ca", 0.1338, 0.3147, 0.7494], ["O", 0.4457, 0.8193, 0.9086], ["O", 0.9417, 0.2514, 0.7342], ["Ca", 0.8489, 0.6327, 0.7448], ["O", 0.3709, 0.3518, 0.9797], ["O", 0.2727, 0.1999, 0.4544], ["O", 0.034, 0.8779, 0.6457], ["O", 0.2718, 0.8751, 0.6755], ["Ca", 0.2539, 0.4347, 0.8314], ["N", 0.1937, 0.8685, 0.5798], ["Al", 0.2417, 0.9996, 0.9063], ["N", 0.6998, 0.256, 0.6926], ["Ca", 0.0348, 0.2111, 0.6586], ["Ca", 0.5599, 0.415, 0.6589], ["O", 0.5849, 0.8527, 0.67], ["O", 0.0907, 0.654, 0.8669], ["Al", 0.8519, 0.8198, 0.8393], ["O", 0.4672, 0.5924, 0.6312], ["O", 0.1392, 0.3742, 0.6846], ["O", 0.338, 0.6374, 0.557], ["O", 0.7283, 0.7219, 0.4532], ["O", 0.0719, 0.6203, 0.73], ["O", 0.6696, 0.0119, 0.7314], ["O", 0.4125, 0.3097, 0.634], ["O", 0.5604, 0.1628, 0.8828], ["N", 0.5369, 0.4842, 0.5414], ["O", 0.7929, 0.1665, 0.915], ["Al", 0.0859, 0.9872, 0.8008], ["Al", 0.516, 0.6213, 0.7507], ["Ca", 0.0711, 0.8179, 0.7099], ["Ca", 0.3356, 0.6679, 0.6763], ["Ca", 0.6878, 0.6954, 0.6395], ["O", 0.0176, 0.7055, 0.9583], ["O", 0.3727, 0.7005, 0.7443], ["O", 0.7882, 0.4304, 0.7618], ["O", 0.0675, 0.6348, 0.551], ["Al", 0.4615, 0.3888, 0.7585], ["N", 0.4478, 0.9947, 0.4616], ["Al", 0.8606, 0.4218, 0.4886], ["O", 0.4213, 0.0397, 0.5925], ["O", 0.3099, 0.0459, 0.8604], ["Ca", 0.1947, 0.2616, 0.9403]]}, "structure_after_r2scan": {"lattice_angstrom": [[10.99, 0.0, 0.0], [0.0, 10.99, 0.0], [0.0, 0.0, 33.47]], "sites_fractional": [["Si", 0.98, 0.9815, 0.4151], ["Si", 0.2793, 0.2607, 0.4084], ["Si", 0.0119, 0.5294, 0.4097], ["Si", 0.2347, 0.7177, 0.3994], ["Si", 0.5122, 0.0318, 0.4158], ["Si", 0.7161, 0.2464, 0.4222], ["Si", 0.4771, 0.476, 0.4087], ["Si", 0.7736, 0.774, 0.4098], ["Ge", 0.1139, 0.365, 0.3752], ["Si", 0.3849, 0.1268, 0.3675], ["Ge", 0.123, 0.8813, 0.3704], ["Si", 0.3807, 0.6166, 0.3641], ["Ge", 0.6267, 0.3721, 0.3711], ["Si", 0.8704, 0.1347, 0.3793], ["Ge", 0.6176, 0.8794, 0.3737], ["Si", 0.8767, 0.6332, 0.3679], ["Si", 0.9932, 0.2443, 0.331], ["Ge", 0.2536, 0.0027, 0.328], ["Si", 0.0021, 0.7529, 0.3273], ["Ge", 0.2429, 0.4894, 0.3282], ["Si", 0.5035, 0.2525, 0.327], ["Ge", 0.7522, 0.0074, 0.3317], ["Si", 0.5025, 0.7518, 0.3282], ["Ge", 0.7513, 0.5018, 0.3287], ["Si", 0.1236, 0.1264, 0.2873], ["Si", 0.3764, 0.3736, 0.2873], ["Si", 0.1236, 0.6264, 0.2873], ["Si", 0.3764, 0.8736, 0.2873], ["Si", 0.6236, 0.1264, 0.2873], ["Si", 0.8764, 0.3736, 0.2873], ["Si", 0.6236, 0.6264, 0.2873], ["Si", 0.8764, 0.8736, 0.2873], ["Si", 0.9986, 0.0014, 0.2472], ["Si", 0.2514, 0.2486, 0.2472], ["Si", 0.9986, 0.5014, 0.2472], ["Si", 0.2514, 0.7486, 0.2472], ["Si", 0.4986, 0.0014, 0.2472], ["Si", 0.7514, 0.2486, 0.2472], ["Si", 0.4986, 0.5014, 0.2472], ["Si", 0.7514, 0.7486, 0.2472], ["Ge", 0.1236, 0.3736, 0.2061], ["Si", 0.3764, 0.1264, 0.2061], ["Ge", 0.1236, 0.8736, 0.2061], ["Si", 0.3764, 0.6264, 0.2061], ["Ge", 0.6236, 0.3736, 0.2061], ["Si", 0.8764, 0.1264, 0.2061], ["Ge", 0.6236, 0.8736, 0.2061], ["Si", 0.8764, 0.6264, 0.2061], ["Si", 0.9986, 0.2486, 0.1642], ["Ge", 0.2514, 0.0014, 0.1642], ["Si", 0.9986, 0.7486, 0.1642], ["Ge", 0.2514, 0.5014, 0.1642], ["Si", 0.4986, 0.2486, 0.1642], ["Ge", 0.7514, 0.0014, 0.1642], ["Si", 0.4986, 0.7486, 0.1642], ["Ge", 0.7514, 0.5014, 0.1642], ["Si", 0.1236, 0.1264, 0.1231], ["Si", 0.3764, 0.3736, 0.1231], ["Si", 0.1236, 0.6264, 0.1231], ["Si", 0.3764, 0.8736, 0.1231], ["Si", 0.6236, 0.1264, 0.1231], ["Si", 0.8764, 0.3736, 0.1231], ["Si", 0.6236, 0.6264, 0.1231], ["Si", 0.8764, 0.8736, 0.1231], ["Si", 0.9947, 0.0022, 0.0797], ["Si", 0.2549, 0.2485, 0.0835], ["Si", 0.9969, 0.504, 0.082], ["Si", 0.2468, 0.7477, 0.0815], ["Si", 0.4997, 0.0019, 0.0837], ["Si", 0.7493, 0.2505, 0.0792], ["Si", 0.5032, 0.4956, 0.0836], ["Si", 0.754, 0.747, 0.0858], ["Ge", 0.1179, 0.3655, 0.0435], ["Si", 0.3881, 0.1334, 0.0419], ["Ge", 0.1274, 0.8768, 0.0374], ["Si", 0.3693, 0.6093, 0.0449], ["Ge", 0.6292, 0.3881, 0.0363], ["Si", 0.8572, 0.1152, 0.0353], ["Ge", 0.6205, 0.8631, 0.0477], ["Si", 0.876, 0.6376, 0.0417], ["Si", 0.0092, 0.2284, 0.0018], ["Ge", 0.2509, 0.0249, 0.9996], ["Si", 0.975, 0.7775, 0.9986], ["Ge", 0.265, 0.4685, 0.999], ["Si", 0.4909, 0.2721, 0.9978], ["Ge", 0.7317, 0.956, 0.9941], ["Si", 0.4997, 0.73, 0.0102], ["Ge", 0.7311, 0.5548, 0.9926], ["Ca", 0.3779, 0.8432, 0.843], ["O", 0.1852, 0.8437, 0.8963], ["O", 0.2597, 0.4906, 0.4877], ["Al", 0.5813, 0.1459, 0.7248], ["Al", 0.1627, 0.9135, 0.6309], ["O", 0.3201, 0.7373, 0.4416], ["Al", 0.0496, 0.5099, 0.6879], ["Al", 0.8148, 0.3384, 0.7156], ["N", 0.8131, 0.5325, 0.5266], ["Al", 0.3514, 0.4714, 0.5296], ["O", 0.2761, 0.0796, 0.5221], ["Ca", 0.348, 0.1075, 0.6538], ["N", 0.5295, 0.4897, 0.7932], ["O", 0.1768, 0.8406, 0.8099], ["Al", 0.6558, 0.3659, 0.792], ["Ca", 0.583, 0.9282, 0.6055], ["O", 0.0448, 0.0163, 0.4561], ["N", 0.8251, 0.7976, 0.6974], ["Al", 0.5693, 0.3839, 0.4892], ["O", 0.5676, 0.2402, 0.9572], ["O", 0.3708, 0.375, 0.4152], ["O", 0.5935, 0.6527, 0.981], ["O", 0.8167, 0.7856, 0.8908], ["Al", 0.459, 0.9194, 0.9473], ["N", 0.1508, 0.0794, 0.6152], ["Ca", 0.9243, 0.3008, 0.8136], ["N", 0.615, 0.7324, 0.7502], ["N", 0.3224, 0.0265, 0.9497], ["Al", 0.1904, 0.7189, 0.5485], ["Al", 0.6692, 0.8384, 0.711], ["Ca", 0.1946, 0.6486, 0.7787], ["O", 0.1097, 0.0944, 0.9004], ["O", 0.7119, 0.4807, 0.6101], ["N", 0.7915, 0.5699, 0.9416], ["Al", 0.6357, 0.1212, 0.9259], ["Al", 0.4959, 0.5734, 0.839], ["O", 0.4762, 0.4748, 0.7175], ["Ca", 0.3711, 0.1225, 0.786], ["Ca", 0.222, 0.9309, 0.4697], ["N", 0.1269, 0.6263, 0.4223], ["Ca", 0.9059, 0.6899, 0.4869], ["Ca", 0.6395, 0.1009, 0.8286], ["Ca", 0.2837, 0.6765, 0.9171], ["Ca", 0.167, 0.2868, 0.5069], ["Al", 0.6791, 0.5358, 0.5587], ["Al", 0.9635, 0.4889, 0.5498], ["Ca", 0.9193, 0.0124, 0.9118], ["O", 0.425, 0.0963, 0.7173], ["O", 0.3076, 0.3333, 0.7772], ["N", 0.5555, 0.2406, 0.7711], ["O", 0.9807, 0.3616, 0.5171], ["O", 0.7896, 0.8374, 0.6096], ["O", 0.8571, 0.047, 0.6589], ["Ca", 0.4506, 0.3166, 0.9024], ["O", 0.6026, 0.6793, 0.5758], ["O", 0.2817, 0.359, 0.5579], ["Ca", 0.6138, 0.6926, 0.9062], ["O", 0.9787, 0.9017, 0.8434], ["Al", 0.9772, 0.555, 0.8371], ["Ca", 0.8545, 0.0398, 0.7311], ["O", 0.213, 0.5019, 0.9494], ["Al", 0.218, 0.6299, 0.4682], ["Ca", 0.521, 0.7666, 0.4564], ["Al", 0.6053, 0.8221, 0.7969], ["O", 0.9254, 0.4401, 0.8691], ["O", 0.9361, 0.5047, 0.4516], ["O", 0.0652, 0.4648, 0.8025], ["Al", 0.8605, 0.7255, 0.9368], ["O", 0.1176, 0.1286, 0.9892], ["Al", 0.2596, 0.0142, 0.5717], ["N", 0.1016, 0.1418, 0.8084], ["O", 0.5445, 0.4974, 0.8834], ["O", 0.1662, 0.7507, 0.498], ["Ca", 0.2502, 0.4157, 0.6233], ["Ca", 0.0036, 0.4969, 0.9325], ["Al", 0.8584, 0.8854, 0.6535], ["Ca", 0.4251, 0.8888, 0.7247], ["O", 0.4093, 0.8127, 0.9838], ["O", 0.1371, 0.6013, 0.6537], ["N", 0.7226, 0.3268, 0.4667], ["O", 0.2542, 0.2852, 0.8765], ["O", 0.9936, 0.3084, 0.9611], ["N", 0.8612, 0.8599, 0.9733], ["Ca", 0.7497, 0.3701, 0.8948], ["O", 0.8643, 0.2531, 0.6235], ["Al", 0.1825, 0.1524, 0.8555], ["Al", 0.8501, 0.4145, 0.6295], ["O", 0.5226, 0.5067, 0.4543], ["Ca", 0.001, 0.6797, 0.6118], ["Ca", 0.4726, 0.2274, 0.574], ["N", 0.8826, 0.4596, 0.6818], ["Al", 0.4666, 0.5979, 0.579], ["O", 0.4871, 0.9375, 0.795], ["O", 0.5647, 0.721, 0.837], ["O", 0.3376, 0.6133, 0.8443], ["Ca", 0.949, 0.0572, 0.5938], ["Al", 0.3868, 0.1292, 0.4841], ["Al", 0.7441, 0.1649, 0.6464], ["O", 0.622, 0.1299, 0.4263], ["O", 0.7357, 0.901, 0.8154], ["O", 0.9704, 0.4693, 0.601], ["O", 0.4758, 0.253, 0.4996], ["N", 0.6192, 0.977, 0.9532], ["O", 0.8832, 0.6686, 0.8148], ["O", 0.017, 0.9449, 0.7533], ["O", 0.7304, 0.2929, 0.8318], ["O", 0.8831, 0.8682, 0.4249], ["O", 0.6447, 0.1182, 0.6097], ["Al", 0.1014, 0.7982, 0.8551], ["Ca", 0.1224, 0.3116, 0.7526], ["O", 0.444, 0.8167, 0.9068], ["O", 0.9344, 0.2342, 0.7306], ["Ca", 0.8356, 0.6207, 0.7454], ["O", 0.3709, 0.3469, 0.9779], ["O", 0.2665, 0.1971, 0.4528], ["O", 0.015, 0.8651, 0.6436], ["O", 0.2514, 0.876, 0.6742], ["Ca", 0.2436, 0.4333, 0.834], ["N", 0.1952, 0.8531, 0.5798], ["Al", 0.2373, 0.9913, 0.9048], ["N", 0.6879, 0.2414, 0.6922], ["Ca", 0.0259, 0.214, 0.6657], ["Ca", 0.5446, 0.3977, 0.6592], ["O", 0.561, 0.825, 0.6699], ["O", 0.0825, 0.643, 0.8645], ["Al", 0.8427, 0.8076, 0.8388], ["O", 0.4326, 0.5603, 0.628], ["O", 0.1366, 0.3707, 0.687], ["O", 0.3277, 0.6234, 0.5531], ["O", 0.7232, 0.7257, 0.4528], ["O", 0.0528, 0.6107, 0.7304], ["O", 0.6524, 0.9951, 0.7278], ["O", 0.4027, 0.2875, 0.634], ["O", 0.5469, 0.1525, 0.8835], ["N", 0.5258, 0.47, 0.5399], ["O", 0.7843, 0.1563, 0.9109], ["Al", 0.0723, 0.9755, 0.8002], ["Al", 0.5022, 0.6069, 0.75], ["Ca", 0.0566, 0.8056, 0.7079], ["Ca", 0.3245, 0.6751, 0.6713], ["Ca", 0.6823, 0.6791, 0.6394], ["O", 0.0138, 0.6995, 0.9572], ["O", 0.3592, 0.6859, 0.7414], ["O", 0.7794, 0.4141, 0.7617], ["O", 0.0551, 0.6243, 0.5497], ["Al", 0.4513, 0.3746, 0.7598], ["N", 0.441, 0.9883, 0.4585], ["Al", 0.8514, 0.414, 0.4871], ["O", 0.4067, 0.0308, 0.5922], ["O", 0.2991, 0.0383, 0.8575], ["Ca", 0.1886, 0.2526, 0.94]]}, "definitions": "The barrier for holes is the channel's valence edge less the insulator's, and that for electrons is the insulator's conduction edge less the channel's. By our own rule, the glass's valence edge passes over one filled level for every 20 anions, which in oxides usually puts it 0.2 to 0.7 eV under the highest, and with nitrogen can put it further. Its conduction edge passes over up to as many empty levels that are spread over fewer than ten atoms.", "run_times": ["r²SCAN and HSE06 on the channel's crystal in our DFT code (8 atoms): 120 s on 16 vCPUs (Intel Xeon).", "melt, quench and vibrations of the glass with PET-MAD, 6 runs (124 atoms): 1,852 to 2,808 s each on 4 vCPUs (AMD EPYC).", "r²SCAN relaxation of the glass in our DFT code, 6 runs (124 atoms): 106 to 461 s each on 16 vCPUs (AMD EPYC, Intel Xeon).", "levels of the glass in our DFT code, once with HSE06 and twice with dielectric-dependent PBE0, 6 runs (124 atoms): 264 to 520 s each on 16 vCPUs (AMD EPYC).", "melt and quench of the insulator on the channel with PET-MAD, 10 runs (239 atoms): 692 to 1,251 s each on 16 vCPUs (AMD EPYC, Intel Xeon).", "r²SCAN relaxation of the stack in our DFT code, 10 runs (239 atoms): 143 to 732 s each on 16 vCPUs (AMD EPYC, Intel Xeon)."]}